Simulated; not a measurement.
{"formula": "InZrTe", "space_group": "I4/mmm", "property": "relaxed structure and formation energy", "method": {"name": "r²SCAN", "program": "dft", "known_error": "On compounds other than oxides and halides in our tests, it missed measured formation enthalpies by 0.06 eV per atom and volumes by 1.6% on average. Its competing phases and elements may have used any of our builds. Put on one zero, their energies agreed within 0.13 meV per atom in nine of ten, but about one magnetic run in fifty ended in another state."}, "notes": ["A learned potential took the relaxation's first steps, and DFT finished it. No distortion of lower symmetry was looked for, except any that an order of spins or orbitals brings, so the crystal may be unstable against one.", "The values with spin–orbit coupling rest on a further run, with no atom moved. All the others leave it out.", "The hull is built from a list of measured and predicted phases of these elements, in the same method. Most of those were relaxed by a learned potential and then loosely by DFT, which in a few left the potential's cell as it was.", "In our tests the cohesive energies of 22 transition metals missed by 0.4 eV per atom on average, and a compound carries its elements' errors in proportion.", "The states at the Fermi level are averaged over about 0.1 eV.", "Our list of phases has no other structure of this formula, so none was compared."], "structure": {"cell": {"a": 4.052, "c": 17.689}, "sites": [["In", "4c", 0, 0.5, 0], ["Zr", "4e", 0, 0, 0.1335], ["Te", "4e", 0, 0, 0.3098]], "relaxed_in": "r²SCAN", "before_relaxation": {"source": "a calculated one from the Alexandria database", "space_group": "I4/mmm", "cell": {"a": 4.069, "c": 17.649}, "sites": [["In", "4c", 0, 0.5, 0], ["Zr", "4e", 0, 0, 0.1336], ["Te", "4e", 0, 0, 0.3099]]}}, "values": {"formation_energy_eV_per_atom": -0.68, "energy_above_hull_meV_per_atom": 68, "cohesive_energy_eV_per_atom": 4.13, "band_gap_eV": 0.0, "states_at_fermi_level_per_eV_per_atom": 0.43, "unenhanced_sommerfeld_coefficient_mJ_per_K2_per_mol_of_atoms": 1.0, "density_g_per_cm3": 7.63, "volume_Å3_per_atom": 24.2, "magnetic_order": "none", "formation_energy_with_spin_orbit_eV_per_atom": -0.68, "band_gap_with_spin_orbit_eV": 0.0, "states_at_fermi_level_with_spin_orbit_per_eV_per_atom": 0.43, "dimensions_of_bonding": 3, "is_polar": false, "nearest_neighbours_Å": {"In–In": 2.87, "Zr–Te": 3.04}, "neighbours": {"In": "4 In at 2.87 Å and 4 Zr at 3.11 Å", "Zr": "5 Te (4 at 3.04 and 1 at 3.12 Å) and 4 In at 3.11 Å", "Te": "5 Zr (4 at 3.04 and 1 at 3.12 Å) [TeZr₅ square pyramid]"}, "lowest_mixture_of_other_formulas": [{"formula": "ZrIn3", "space_group": "I4/mmm", "share_of_atoms": 0.444, "formation_energy_eV_per_atom": -0.335, "structure_is_from": "the Materials Project"}, {"formula": "Zr5Te8", "space_group": "C2/m", "share_of_atoms": 0.361, "formation_energy_eV_per_atom": -1.078, "structure_is_by_analogy": true}, {"formula": "Zr3Te4", "space_group": "P6_3/m", "share_of_atoms": 0.194, "formation_energy_eV_per_atom": -1.082, "structure_is_by_analogy": true}], "energy_above_that_mixture_meV_per_atom": 68}, "notes_on_the_results": {"notes": ["Through its 5 Te, Zr shares edges with 8 Zr, and corners with 4 Zr (Zr–Te–Zr 141°). That count leaves out In.", "The formation energy is relative to tetragonal In, ω-Zr (lower in r²SCAN than its usual form) and trigonal Te.", "No lower state came from starting with parallel spins."]}, "run_times": {"relaxation_and_ground_state": ["The learned potential PET-MAD, first guess at the structure, which DFT may not use (6 atoms): 17 s on 4 vCPUs (Intel Xeon).", "r²SCAN single point, 5 runs (6 atoms): from 7 s (243 k-points, light settings) to 12 s (576 k-points) on 4 vCPUs (Intel Xeon), summing to 47 s.", "r²SCAN relaxation (6 atoms, 243 k-points, 6 steps): 16 s on 4 vCPUs (Intel Xeon).", "r²SCAN single point with band energies (6 atoms, 400 k-points, bands at 157 k-points): 19 s on 4 vCPUs (Intel Xeon).", "r²SCAN single point with density of states (6 atoms, 147 k-points, 1,176-point k-mesh for the density of states): 16 s on 4 vCPUs (Intel Xeon).", "r²SCAN+SOC single point with density of states (6 atoms, 147 k-points, 1,176-point k-mesh for the density of states): 21 s on 16 vCPUs (Intel Xeon).", "Together these used 13 vCPU-minutes."]}}